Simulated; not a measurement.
{"formula": "Sr2ZnIn7", "space_group": "P-4m2", "property": "electric field gradients and quadrupole couplings", "method": {"name": "r²SCAN", "program": "dft", "known_error": "In our tests on 74 crystals, 83 quadrupole couplings of various elements lay typically 10% from the measured ones, and within 25% four times in five, though small ones can be far off."}, "notes": ["The gradients are for atoms at rest. Vzz is the tensor's principal value of largest size. A coupling is the size of eQVzz/h, for the isotope's tabulated quadrupole moment Q (Stone, IAEA, INDC(NDS)-0833, 2021). A site's number counts its element's sites in the structure's order.", "Spin–orbit coupling is left out, which can move the gradients at and beside In. In our tests it moved some heavy elements' by next to nothing, and Bi's in Bi₂Se₃ by over half."], "caution": "Some of these results are doubtful; see the notes after them.", "values": {"sites": {"Sr": {"Vzz_1e21_V_per_m2": 1.89, "asymmetry": 0.41, "isotope": "87Sr", "quadrupole_coupling_size_MHz": 13.9, "highest_NQR_line_MHz": 2.28}, "Zn": {"Vzz_1e21_V_per_m2": -3.67, "asymmetry": 0.0, "isotope": "67Zn", "quadrupole_coupling_size_MHz": 10.8, "highest_NQR_line_MHz": 3.24}, "In1": {"Vzz_1e21_V_per_m2": -8.45, "asymmetry": 0.0, "Vzz_axis": "along c", "isotope": "115In", "quadrupole_coupling_size_MHz": 158, "highest_NQR_line_MHz": 26.3}, "In2": {"Vzz_1e21_V_per_m2": -8.21, "asymmetry": 0.0, "Vzz_axis": "along c", "isotope": "115In", "quadrupole_coupling_size_MHz": 153, "highest_NQR_line_MHz": 25.6}, "In3": {"Vzz_1e21_V_per_m2": -8.7, "asymmetry": 0.0, "Vzz_axis": "along c", "isotope": "115In", "quadrupole_coupling_size_MHz": 162, "highest_NQR_line_MHz": 27.1}, "In4": {"Vzz_1e21_V_per_m2": -4.6, "asymmetry": 0.05, "Vzz_axis": "along c (towards a neighbouring In)", "isotope": "115In", "quadrupole_coupling_size_MHz": 85.8, "highest_NQR_line_MHz": 14.3}, "In5": {"Vzz_1e21_V_per_m2": -0.63, "asymmetry": 0.49, "Vzz_axis": "along c (towards a neighbouring In)", "isotope": "115In", "quadrupole_coupling_size_MHz": 11.7, "highest_NQR_line_MHz": 1.92}}}, "structure": {"cell": {"a": 4.771, "c": 12.188}, "sites": [["Sr", "2g", 0, 0.5, 0.2399], ["Zn", "1a", 0, 0, 0], ["In", "1b", 0.5, 0.5, 0], ["In", "1c", 0.5, 0.5, 0.5], ["In", "1d", 0, 0, 0.5], ["In", "2g", 0, 0.5, 0.6421], ["In", "2g", 0, 0.5, 0.871]], "relaxed_in": "r²SCAN", "starting_structure": "a calculated one from the Alexandria database"}, "ground_state": {"method": "r²SCAN", "program": "dft", "energy_above_hull_meV_per_atom": 26, "magnetic_order": "none"}, "notes_on_the_results": {"notes": ["At In5, a coarser mesh of k-points changes the gradient by 11%.", "By Löwdin's projections, In1's p orbital along the axis of Vzz holds 0.79 electrons, and the two across it 0.73 each on average; In2's p orbital along the axis of Vzz holds 0.76 electrons, and the two across it 0.60 each on average; In3's p orbital along the axis of Vzz holds 0.76 electrons, and the two across it 0.60 each on average. These counts move charge from anions to cations, so they compare only between sites with like neighbours, and to about 0.03 electron. In our tests an imbalance of under 0.2 electron followed the gradient poorly.", "At Sr and Zn, a coarser mesh of k-points may change the gradient by up to a quarter, or by 0.04 × 10²¹ V/m² where it is small."]}, "run_times": {"this_property": ["r²SCAN single point with electric field gradients, 2 runs (10 atoms): 17 s (726 k-points) and 28 s (1,440 k-points) on 16 vCPUs (AMD EPYC).", "r²SCAN single point (10 atoms, 324 k-points): 40 s on 4 vCPUs (AMD EPYC).", "Together these used 15 vCPU-minutes."]}}